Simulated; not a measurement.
{"formula": "Sb2Te3", "space_group": "R-3m", "property": "relaxed structure and ground state", "method": {"name": "optB86b-vdW", "program": "VASP 6.6.1", "in_general": "The crystal is relaxed with density functional theory in VASP, a plane-wave PAW code, using optB86b-vdW, a nonlocal van der Waals functional, with spin. DFT starts from a learned potential's guess (PET-MAD or PET-OMat) where that lies near the starting structure, and from the starting structure too where the guess goes far. A few collinear magnetic orders are tried wherever a moment survives, and the relaxation keeps the starting symmetry unless such an order lowers it. All this is at 0 K, for perfectly ordered crystals, without zero-point energy, spin–orbit coupling or a Hubbard U. VASP gives the energies, forces and stresses, and our own optimiser moves the atoms and the cell, with the stress corrected for the finite cutoff."}, "values": {"volume_Å3_per_atom": 32.6, "density_g_per_cm3": 6.38, "formation_energy_eV_per_atom": -0.119, "band_gap_eV": 0.0, "magnetic_order": "none"}, "structure": {"cell": {"a": 4.312, "c": 30.369}, "sites": [["Sb", "6c", 0, 0, 0.3986], ["Te", "3a", 0, 0, 0], ["Te", "6c", 0, 0, 0.2116]], "relaxed_in": "optB86b-vdW", "starting_structure": "a measured one from the Crystallography Open Database", "before_relaxation": {"space_group": "R-3m", "cell": {"a": 4.264, "c": 30.458}, "sites": [["Sb", "6c", 0, 0, 0.3988], ["Te", "3a", 0, 0, 0], ["Te", "6c", 0, 0, 0.2128]]}}, "measured": ["Measured at 302 K: a = 4.264 Å and c = 30.458 Å (Anderson and Krause, Acta Crystallographica B, 1974; COD 9007590). The relaxed volume is 2.0% larger. In the measured cell, the relaxed fractional coordinates put every atom within 0.04 Å of its measured place."], "notes_on_the_results": {"notes": ["Relaxed Sb₂Te₃: space group R-3m, 5 atoms in the primitive cell, 32.60 Å³ per atom, 6.38 g/cm³", "Neighbours: Sb has 6 Te (3 at 3.02 and 3 at 3.18 Å) [SbTe₆ octahedron, angles 85 to 92°]. Te1 has 6 Sb at 3.18 Å. Te2 has 3 Sb at 3.02 Å.", "The strongest bonds, judged by their lengths, form layers, and the shortest contact between those is Te–Te at 3.69 Å.", "DFT ends in this structure both from the starting structure and from a learned potential's guess.", "Formation energy: −0.119 eV per atom, from rhombohedral Sb (space group R-3m) and trigonal Te (space group P3_121).", "Magnetism: no moments survive from a start with parallel spins.", "Band gap (optB86b-vdW): none, or under 0.05 eV, as the valence and conduction bands touch or nearly do. They are at most 0.04 eV apart, and the search goes no further. The density of states at the Fermi level, averaged over about 0.1 eV, is under 0.02 per eV per atom."]}, "run_times": {"this_calculation": ["VASP, optB86b-vdW single point, 2 runs (5 atoms, 49 k-points, spin-polarised, light settings): 28 to 43 s each on 16 vCPUs (AMD EPYC).", "The learned potential PET-OMat, finite-difference Hessian to precondition DFT's relaxation, 6 runs (5 atoms): 6 to 11 s each on 4 vCPUs (AMD EPYC), summing to 47 s.", "VASP, optB86b-vdW relaxation, 6 runs (5 atoms): from 62 s (50 k-points, 4 steps) to 3.7 min (392 k-points, 4 steps) on 16 vCPUs, summing to 14 min.", "VASP, optB86b-vdW single point with band energies (5 atoms, 338 k-points, bands at 372 k-points): 2.1 min on 16 vCPUs (AMD EPYC).", "Together these used 4.7 vCPU-hours."]}}